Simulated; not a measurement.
{"formula": "Sr3Al", "space_group": "Cmcm", "property": "Bader charges", "method": {"name": "r²SCAN, with Bader's analysis of the density", "program": "our DFT code", "known_error": "In our tests on over 100 crystals, our DFT code's and VASP's mean charges of an element differed by 0.01 e in the median, and by about 0.3 e at most, in perchlorates, where our DFT code's match a calculation with all the electrons."}, "notes": ["Sites are numbered by element in the order of the structure's list, and are given only where an element's atoms differ by 0.05 e or more.", "A Bader charge is not an oxidation state: in a salt it's usually smaller, and in an alloy it also counts how the atoms share the space.", "Our own script averages the atoms' charges, and gives any maximum of the density on a bond between two like atoms of a non-metal or metalloid to those atoms."], "caution": "Some of these results are doubtful; see the notes after them.", "values": {"mean_charges_e": null}, "structure": {"cell": {"a": 4.403, "b": 14.782, "c": 10.799}, "sites": [["Sr", "4c", 0, 0.067, 0.25], ["Sr", "8f", 0, 0.3546, 0.0633], ["Al", "4c", 0, 0.7402, 0.25]], "relaxed_in": "r²SCAN", "starting_structure": "a calculated one from the Alexandria database"}, "ground_state": {"method": "r²SCAN", "program": "our DFT code", "energy_above_hull_meV_per_atom": 47, "magnetic_order": "ferromagnetic", "kind_of_order_is_decided_in_this_method": false}, "notes_on_the_results": {"notes": ["A run for this analysis departs from the ground state's: a moment differs by 0.23 μB. So one of the two isn't converged, or they are in different states. For that reason its figures, which follow, don't count as the crystal's values.", "Bader charges, in e, as each element's mean: Sr +0.86 and Al −2.58.", "Where an element's atoms differ, their charges by site are: Sr1 +0.93 and Sr2 +0.83.", "The atoms' regions have mean volumes, in Å³, of: Sr 35.6 and Al 68.8.", "The remaining notes are on the crystal's structure and ground state.", "DFT often gives a metal weak moments that the real one lacks, so this one's may not be real."]}, "run_times": {"this_property": ["Our DFT code, r²SCAN single point with Bader charges, 2 runs (8 atoms, 288 k-points, spin-polarised): 54 to 69 s each on 16 vCPUs (AMD EPYC)."]}}